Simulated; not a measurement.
{"formula": "SrCo3O6", "space_group": "C2/m", "property": "orbital make-up of the electronic states", "method": {"name": "r²SCAN+U (U = 2.3 eV on Co), with Löwdin's projections of the states", "program": "our DFT code", "known_error": "In our tests on eleven compounds of Cr to Ni, VASP's U, which acts on other orbitals than our DFT code's, gave the d states 1 to 9 points more of the valence edge, in one made the lowest empty state another band's, and moved the d states' centre up by up to 0.4 eV and the anion's p down by up to 0.6 in the five where those were compared, while another choice of orbitals often changes a share by 10 to 60% of itself."}, "notes": ["Our DFT code projects the states on free atoms' orbitals, made orthogonal by Löwdin's method, and our own script averages over energy, so counts and shares are approximate.", "A shell's centre is the mean energy of the middle 80% of its filled states, over all its element's atoms, and its marks are the means around their 10% and 90% points. Its count includes its share of the bonds, so a formally empty shell has one too.", "What a shell has below the lowest energy that is counted, as in the 2s bands of N, O and F, is left out, so its count can be short.", "Energies are from the valence-band top, and states are counted down to −12 eV. A shell may have gaps between its marks, so its centre is a mean and needn't be a level. Weight in a distant band can pull a mark far out, and the centre too.", "The U lowers the filled states of the shell that it acts on and raises the empty ones, so these figures depend on its size.", "The shares of the highest filled and the lowest empty state are means over any states that are degenerate with them. Those within 0.3 eV can differ, since a flatter band nearby can outweigh that state.", "The rest of the states lies in shells that aren't named, such as most elements' outer s, or in no orbital, as between the atoms. Most metals' empty p shells aren't projected on, so their neighbours' counts and shares take in part of that weight.", "The empty d shell of Sr is projected on for the shares, and not for the counts.", "The d shell of Sr is wide enough to take in part of the neighbours' states, so its weight in the filled states can be too high.", "The remaining notes are on the crystal's structure and ground state.", "In our tests on oxides, the gap in r²SCAN with a U missed measured ones by 0.5 eV on average, and was about as often too wide as too narrow.", "r²SCAN+U can choose the wrong magnetic order, or give one to a crystal that really has none."], "caution": "The crystal's structure or ground state is in some doubt; see the notes after the results.", "values": {"filled_shells": {"Co 3d": {"electrons_per_atom": 7.1, "centre_eV": -2.41, "lower_mark_eV": -5.5, "upper_mark_eV": -0.3}, "O 2p": {"electrons_per_atom": 5.0, "centre_eV": -3.12, "lower_mark_eV": -5.5, "upper_mark_eV": -0.7}}, "shares_within_0.3_eV_of_the_valence_band_top_percent": {"Co 3d": 59, "O 2p": 39, "Sr 4d": 1, "the rest": 1}, "shares_within_0.3_eV_of_the_conduction_band_bottom_percent": {"Co 3d": 85, "O 2p": 13, "Sr 4d": 1, "the rest": 1}, "shares_of_the_highest_filled_state_percent": {"Co 3d": 57, "O 2p": 41, "the rest": 1}, "shares_of_the_lowest_empty_state_percent": {"Co 3d": 85, "O 2p": 11, "Sr 4d": 1, "the rest": 2}}, "structure": {"cell": {"a": 4.88, "b": 8.425, "c": 5.983, "beta": 104.58}, "sites": [["Sr", "2a", 0, 0, 0], ["Co", "2d", 0, 0.5, 0.5], ["Co", "4h", 0, 0.1675, 0.5], ["O", "4i", 0.2223, 0, 0.6682], ["O", "8j", 0.2179, 0.3355, 0.6702]], "relaxed_in": "r²SCAN+U (U = 2.3 eV on Co)", "starting_structure": "a calculated one, made by putting other elements into a structure from the Materials Project or the Crystallography Open Database and relaxing it with the learned potential PET-OMat"}, "ground_state": {"method": "r²SCAN+U", "program": "our DFT code", "energy_above_hull_meV_per_atom": 0, "magnetic_order": "antiferromagnetic"}, "notes_on_the_results": {"notes": ["The remaining notes are on the crystal's structure and ground state.", "The electrons with a U may settle in several states, and this is the lowest that a search found in this cell."]}, "run_times": {"this_property": ["Our DFT code, r²SCAN+U single point with density of states, 2 runs (20 atoms, 75 k-points, 840-point k-mesh for the density of states, spin-polarised): 2.0 to 4.6 min each on 16 vCPUs (AMD EPYC).", "Of these, the runs added for the analysis of the shells (methods run: r²SCAN+U) used 33 vCPU-minutes.", "Of these, the runs added for the analysis of the band edges (methods run: r²SCAN+U) used 73 vCPU-minutes.", "A calculation may also rest on runs that weren't added for it."]}}